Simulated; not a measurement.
{"formula": "CsThBS4", "space_group": "P2_1/m", "property": "relaxed structure and formation energy", "method": {"name": "r²SCAN+rVV10", "program": "our DFT code"}, "notes": ["A learned potential took the relaxation's first steps, and DFT finished it. No distortion of lower symmetry was looked for, except any that an order of spins or orbitals brings, so the crystal may be unstable against one.", "The values with spin–orbit coupling rest on a further run, with no atom moved. All the others leave it out. In our tests on ThN and ThTe, the coupling raised the formation energy by 0.01 eV per atom in our DFT code, but by 0.06 and 0.03 in VASP.", "The hull is built from a list of measured and predicted phases of these elements, in the same method. Most of those were relaxed by a learned potential and then loosely by DFT, which in a few left the potential's cell as it was.", "In our tests the cohesive energies of Th to Cm missed by up to 1 eV per atom.", "A label such as S1 counts that element's sites, in the structure's order.", "Our list of phases has no other structure of this formula, so none was compared.", "Thorium has no stable isotope, so this crystal is radioactive.", "The gap in r²SCAN+rVV10 is typically 20 to 30% too narrow, by our tests."], "structure": {"cell": {"a": 5.996, "b": 6.489, "c": 9.158, "beta": 105.02}, "sites": [["Cs", "2e", 0.2394, 0.25, 0.4308], ["Th", "2e", 0.6889, 0.25, 0.9543], ["B", "2e", 0.1465, 0.25, 0.824], ["S", "2e", 0.171, 0.25, 0.0433], ["S", "2e", 0.8399, 0.25, 0.6966], ["S", "4f", 0.3149, 0.0065, 0.7884]], "relaxed_in": "r²SCAN+rVV10", "before_relaxation": {"source": "a calculated one from the Alexandria database", "space_group": "P2_1/m", "cell": {"a": 6.138, "b": 6.507, "c": 9.496, "beta": 107.3}, "sites": [["Cs", "2e", 0.2198, 0.25, 0.4342], ["Th", "2e", 0.6896, 0.25, 0.9528], ["B", "2e", 0.1405, 0.25, 0.8336], ["S", "2e", 0.1682, 0.25, 0.0454], ["S", "2e", 0.8324, 0.25, 0.7049], ["S", "4f", 0.3058, 0.0088, 0.7983]]}}, "values": {"formation_energy_eV_per_atom": -1.592, "energy_above_hull_meV_per_atom": 0, "cohesive_energy_eV_per_atom": 5.27, "band_gap_eV": 2.79, "gap_is_direct": true, "least_direct_gap_eV": 2.79, "density_g_per_cm3": 4.86, "volume_Å3_per_atom": 24.58, "magnetic_order": "none", "formation_energy_with_spin_orbit_eV_per_atom": -1.591, "band_gap_with_spin_orbit_eV": 2.77, "least_direct_gap_with_spin_orbit_eV": 2.79, "dimensions_of_bonding": 3, "is_polar": false, "nearest_neighbours_Å": {"B–S": 1.91, "Th–S": 2.74, "Cs–S": 3.44}, "neighbours": {"Cs": "11 S at 3.44 to 4.09 Å", "Th": "9 S (6 at 2.74 to 2.89 and 3 at 3.35 to 3.41 Å)", "B": "4 S (1 at 1.91, 2 at 1.95 and 1 at 1.98 Å)", "S1": "1 B at 1.98 Å, 4 Th (1 at 2.79, 2 at 3.35 and 1 at 3.41 Å) and 1 Cs at 3.47 Å", "S2": "1 B at 1.91 Å, 1 Th at 2.74 Å and 4 Cs (2 at 3.44, 1 at 3.79 and 1 at 3.83 Å)", "S3": "1 B at 1.95 Å, 2 Th at 2.84 and 2.89 Å and 3 Cs (1 at 3.56, 1 at 3.79 and 1 at 4.09 Å)"}, "shortest_distances_of_other_pairs_Å": {"Th–B": 3.16, "Cs–B": 3.78}, "lowest_mixture_of_other_formulas": [{"formula": "CsBS2", "space_group": "I4_1/acd", "share_of_atoms": 0.571, "formation_energy_eV_per_atom": -1.038, "structure_is_from": "OQMD"}, {"formula": "ThS2", "space_group": "Pnma", "share_of_atoms": 0.429, "formation_energy_eV_per_atom": -2.329, "structure_is_from": "the Materials Project"}], "energy_above_that_mixture_meV_per_atom": -1}, "notes_on_the_results": {"notes": ["Through its 9 S, Th shares faces with 2 Th and 1 B, edges with 2 Th and 3 B, and corners with 4 Th. Through its 4 S, B shares a face with 1 Th, and edges with 3 Th. That count leaves out Cs.", "The formation energy is relative to bcc Cs, fcc Th, α-rhombohedral B and orthorhombic S₈.", "No moments survive from a start with parallel spins.", "The band gap is direct, at a point near k = (0.14, 0, −0.5). The conduction bands are as low at a point near k = (0.34, 0, −0.14), to within 0.01 eV. Here k is in the reciprocal axes of the conventional cell."], "on_the_method": {"known_error": "On compounds with a large volume per atom in our tests, it missed measured formation enthalpies by 0.06 eV per atom and volumes by 1.7% on average. Its competing phases and elements may have used any of our builds. Put on one zero, their energies agreed within 0.13 meV per atom in nine of ten, but about one magnetic run in fifty ended in another state."}}, "run_times": {"relaxation_and_ground_state": ["The learned potential PET-MAD, first guess at the structure, which DFT may not use (14 atoms): 12 s on 4 vCPUs (Intel Xeon).", "Our DFT code, r²SCAN+rVV10 single point, 2 runs (14 atoms, 24 k-points): 12 s and 28 s (spin-polarised) on 4 vCPUs (Intel Xeon).", "Our DFT code, r²SCAN+rVV10 single point (14 atoms, 120 k-points): 12 s on 16 vCPUs (Intel Xeon).", "Our DFT code, r²SCAN+rVV10 relaxation (14 atoms, 24 k-points, 7 steps): 17 s on 16 vCPUs (Intel Xeon).", "Our DFT code, r²SCAN+rVV10 single point with band energies, 2 runs (14 atoms, 24 k-points): 8 s (bands at 92 k-points) and 9 s (bands at 31 k-points) on 16 vCPUs (Intel Xeon).", "Our DFT code, r²SCAN+rVV10 single point with band energies (14 atoms, 24 k-points, bands at 22 k-points): 16 s on 4 vCPUs (Intel Xeon).", "Our DFT code, r²SCAN+rVV10+SOC single point with band energies (14 atoms, 24 k-points, bands at 16 k-points): 19 s on 16 vCPUs (Intel Xeon).", "Together these used 22 vCPU-minutes."]}}